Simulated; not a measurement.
{"formula": "MgZnSe2", "space_group": "Cm", "property": "point defect", "of": {"defect": "Zn on Mg's site", "site": ["Mg", "2a", 0.2461, 0, 0.7402]}, "method": {"name": "r²SCAN+rVV10 supercell at one k-point, searched from several starting structures in PBEsol, corrected for its size, and set against HSE06's band edges", "program": "VASP 6.6.1, with our DFT code for the band edges and the permittivity, and pydefect 0.10.1 for the correction", "known_error": "This sort of defect wasn't checked systematically, but donors' levels deeper than 0.1 eV were 0.4 eV from measured ones on average, and anion vacancies' 0.6 eV; formation energies were 0.5 eV off for Schottky and Frenkel pairs, nearly all in halides, and a like calculation of neutral oxygen vacancies was 0.8 eV off."}, "notes": ["Charges from +2 to −2 were calculated, in a supercell of 48 atoms whose images lie 10.8 Å apart. There, at one mean-value k-point, away from Γ, VASP relaxed 15 defect structures with PBEsol, and then, with r²SCAN+rVV10, the best at each charge that the defect held. A relaxation stops, often at its first step in the second functional, once it is predicted to gain under 4 meV more in the first or 8 meV in the second, and that gain is counted. One that runs out of steps may have up to 50 meV left. The size correction (after Kumagai and Oba) uses a static permittivity of 7.8 to 8.1 by axis. Of two sites it is on the one that is lowest at a charge of 0, by 0.00 eV in PBEsol. Its other charges were started only there, and on another site its levels may differ.", "An electron that might trap itself beside it wasn't sought. Only the nearest neighbours are listed, so longer bonds may be left out. HSE06 often makes so wide a gap too narrow, by a few tenths of an eV or, in the widest, by over 2 eV, so levels may lie further from one edge or both than is given, and one just inside the true gap may be missed. The edges' error also passes into the formation energies of charged states, and of those with a shallow or localised carrier.", "The remaining notes are on the crystal's structure and ground state.", "The gap in r²SCAN+rVV10 is typically 20 to 30% too narrow, by our tests."], "caution": "Some of these results are doubtful; see the notes after them.", "values": {"host_band_gap_eV": 3.0, "stable_charges": [0], "transition_levels": [], "formation_energy_with_fermi_level_at_valence_band_top_eV": {"0": -0.03}, "formation_energy_with_fermi_level_in_mid_gap_eV": -0.03, "growth_for_these_energies": {"favours_the_defect": "most", "chemical_potentials_from_elements_at_0_K_eV": {"Zn": 0.0, "Mg": -1.29}, "in_equilibrium_with": ["the phases into which the crystal would decompose, in its place", "solid ZnSe from the Materials Project"]}}, "structure": {"cell": {"a": 13.558, "b": 4.078, "c": 7.106, "beta": 99.82}, "sites": [["Mg", "2a", 0, 0, 0], ["Mg", "2a", 0.2461, 0, 0.7402], ["Zn", "2a", 0.4944, 0, 0.492], ["Zn", "2a", 0.7483, 0, 0.2495], ["Se", "2a", 0.1913, 0, 0.0683], ["Se", "2a", 0.4371, 0, 0.8005], ["Se", "2a", 0.6781, 0, 0.5452], ["Se", "2a", 0.932, 0, 0.3161]], "relaxed_in": "r²SCAN+rVV10", "starting_structure": "a calculated one from the Alexandria database"}, "ground_state": {"method": "r²SCAN+rVV10", "program": "our DFT code", "energy_above_hull_meV_per_atom": 26, "magnetic_order": "none"}, "notes_on_the_results": {"notes": ["Aligned by the mean electrostatic potential, HSE06's valence-band top lies 0.34 eV below r²SCAN+rVV10's, and its conduction-band bottom 0.16 eV above r²SCAN+rVV10's, whose gap is 2.49 eV with the supercell's settings. Unless it is said below, a deep level stays put while those edges move, so its depth changes by that edge's shift.", "The defect is neutral at every Fermi level, with no level in the gap.", "At a charge of 0, it has 4 Se at 2.46 Å, where Mg had 4 Se at 2.55 Å.", "These energies put the crystal 26 meV per atom above its competing phases of other formulas, which is within the functional's error, so it is taken as level with them, which narrows the chemical potentials' range or fixes them.", "With the Fermi level at the valence-band top, the formation energy is 1.17 eV at a charge of +2. By these runs that charge is never stable, and in a larger cell the defect may not keep it.", "When neutral it costs about nothing, so it mixes freely with the host.", "Another form of this crystal is 2 meV per atom lower, so this one may be unstable to a distortion that this supercell can't hold."]}, "run_times": {"this_property": ["Our DFT code, r²SCAN single point, 2 runs (8 atoms): 10 s (60 k-points) and 20 s (225 k-points) on 4 vCPUs (AMD EPYC).", "Our DFT code, r²SCAN single point with band energies, 3 runs (8 atoms): from 9 s (60 k-points, bands at 5 k-points) to 26 s (96 k-points, bands at 4 k-points) on 4 vCPUs, summing to 60 s.", "Our DFT code, HSE06 single point (8 atoms, 64 k-points): 33 s on 16 vCPUs (AMD EPYC).", "Our DFT code, r²SCAN DFPT Γ-point phonons, permittivity and Born charges with their ground state (8 atoms, 80 k-points, further k-points of its own for the field's response): 43 s on 16 vCPUs (AMD EPYC).", "pydefect, finite-size charge corrections, 14 runs: 2 to 3 s each on 4 vCPUs (Intel Xeon), summing to 29 s.", "Its runs, timed or not, include those on the perfect crystal, and any on an element, but not those behind its hull of competing phases."]}}